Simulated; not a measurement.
{"formula": "K2NaFeF6", "space_group": "Fm-3m", "property": "orbital make-up of the electronic states", "method": {"name": "r²SCAN+U (U = 2.5 eV on Fe), with Löwdin's projections of the states", "program": "our DFT code", "known_error": "In our tests on eleven compounds of Cr to Ni, VASP's U, which acts on other orbitals than our DFT code's, gave the d states 1 to 9 points more of the valence edge, in one made the lowest empty state another band's, and moved the d states' centre up by up to 0.4 eV and the anion's p down by up to 0.6 in the five where those were compared, while another choice of orbitals often changes a share by 10 to 60% of itself."}, "notes": ["Our DFT code projects the states on free atoms' orbitals, made orthogonal by Löwdin's method, and our own script averages over energy, so counts and shares are approximate.", "A shell's centre is the mean energy of the middle 80% of its filled states, over all its element's atoms, and its marks are the means around their 10% and 90% points. Its count includes its share of the bonds, so a formally empty shell has one too.", "What a shell has below the lowest energy that is counted, as in the 2s bands of N, O and F, is left out, so its count can be short.", "Energies are from the valence-band top, and states are counted down to −12 eV, or −17 for K 3p. A shell may have gaps between its marks, so its centre is a mean and needn't be a level. Weight in a distant band can pull a mark far out, and the centre too.", "The U lowers the filled states of the shell that it acts on and raises the empty ones, so these figures depend on its size.", "The shares of the highest filled and the lowest empty state are means over any states that are degenerate with them. Those within 0.3 eV can differ, since a flatter band nearby can outweigh that state.", "The rest of the states lies in shells that aren't named, such as most elements' outer s, or in no orbital, as between the atoms. Most metals' empty p shells aren't projected on, so their neighbours' counts and shares take in part of that weight.", "The remaining notes are on the crystal's structure and ground state.", "In our tests on five chlorides and bromides, the gap in r²SCAN with a U was up to 1.5 eV too narrow. We have tested no fluoride, whose gap may be several eV too narrow.", "r²SCAN+U can choose the wrong magnetic order, or give one to a crystal that really has none."], "values": {"filled_shells": {"K 3p": {"electrons_per_atom": 6.0, "centre_eV": -10.44, "lower_mark_eV": -10.5, "upper_mark_eV": -10.4}, "Fe 3d": {"electrons_per_atom": 5.5, "centre_eV": -4.96, "lower_mark_eV": -6.1, "upper_mark_eV": -1.0}, "F 2p": {"electrons_per_atom": 5.8, "centre_eV": -2.01, "lower_mark_eV": -3.5, "upper_mark_eV": -1.0}}, "shares_within_0.3_eV_of_the_valence_band_top_percent": {"F 2p": 72, "Fe 3d": 26, "the rest": 2}, "shares_within_0.3_eV_of_the_conduction_band_bottom_percent": {"Fe 3d": 92, "F 2p": 8, "the rest": 1}, "shares_of_the_highest_filled_state_percent": {"F 2p": 73, "Fe 3d": 26, "the rest": 1}, "shares_of_the_lowest_empty_state_percent": {"Fe 3d": 92, "F 2p": 7, "the rest": 1}}, "structure": {"cell": {"a": 8.293}, "sites": [["K", "8c", 0.25, 0.25, 0.25], ["Na", "4a", 0, 0, 0], ["Fe", "4b", 0.5, 0.5, 0.5], ["F", "24e", 0.2666, 0, 0]], "relaxed_in": "r²SCAN+U (U = 2.5 eV on Fe)", "starting_structure": "a calculated one from the Materials Project"}, "ground_state": {"method": "r²SCAN+U", "program": "our DFT code", "energy_above_hull_meV_per_atom": 0, "magnetic_order": "antiferromagnetic"}, "notes_on_the_results": {"notes": ["The highest energy at which K 3p holds most of the states is −10.35 eV, and the next band begins 4.20 eV above that."]}, "run_times": {"this_property": ["Our DFT code, r²SCAN+U single point with density of states (20 atoms, 75 k-points, 700-point k-mesh for the density of states, spin-polarised): 28 s on 16 vCPUs (AMD EPYC)."]}}